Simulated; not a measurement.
{"formula": "Ag2ZnF4", "space_group": "Pbam", "property": "dielectric response", "method": {"name": "r²SCAN perturbation theory, at 0 K", "program": "dft", "known_error": "In our tests against measurements, in r²SCAN, electronic permittivities under 5, in transition metals' compounds, were typically 10% off (4 crystals), and static ones under 20 were 4% off (85, mostly measured at room temperature)."}, "notes": ["In our tests on crystals that have gaps under 1.5 eV and no Pb or Bi, the electronic permittivity was up to 40% off.", "The indices and the reflectance, at normal incidence, hold well below the gap and above the vibrations, and the polarisability is by Clausius and Mossotti's relation. A single permittivity is a mean over directions, and the single index and the reflectance follow from the mean electronic permittivity. The principal indices are listed lowest first, and the birefringence is their spread.", "Tensors have x along a and y in the plane of a and b, and a Born tensor is that of the atom at its site's listed position, with a row for each direction of the field. An element's sites are numbered in the structure's order.", "The listed frequencies are harmonic, at Γ and transverse, with each degenerate set given once. Stability away from Γ wasn't calculated.", "The remaining notes are on the crystal's structure and ground state.", "r²SCAN puts Cu's and Ag's filled d levels too high, so such a compound's gap is typically 1 to 2 eV too narrow, and can close."], "caution": "Some of these results are doubtful; see the notes after them.", "values": {"static_permittivity": 9.8, "electronic_permittivity": 3.22, "ionic_permittivity": 6.58, "refractive_index": 1.79, "principal_refractive_indices": [1.787, 1.793, 1.804], "birefringence": 0.017, "reflectance_below_the_gap": 0.081, "electronic_polarisability_Å3_per_formula_unit": 9.33, "static_permittivity_tensor": [[7.73, 0, 0], [0, 12.6, 0], [0, 0, 9.04]], "electronic_permittivity_tensor": [[3.21, 0, 0], [0, 3.19, 0], [0, 0, 3.26]], "born_charges_e": [{"site": "Ag", "mean": 1.37, "tensor": [[1.69, 0.08, 0], [0.04, 1.27, 0], [0, 0, 1.16]]}, {"site": "Zn", "mean": 2.29, "tensor": [[2.23, -0.16, 0], [-0.19, 2.25, 0], [0, 0, 2.39]]}, {"site": "F1", "mean": -1.25, "tensor": [[-1.48, -0.08, 0], [-0.07, -1.12, 0], [0, 0, -1.16]]}, {"site": "F2", "mean": -1.27, "tensor": [[-1.32, -0.02, 0], [-0.11, -1.28, 0], [0, 0, -1.2]]}], "infrared_active_frequencies_cm-1": [50, 62, 74, 108, 115, 170, 176, 187, 225, 227, 244, 273, 302, 312, 313, 391, 408], "permittivity_that_each_adds": [1.31, 0.01, 0.27, 1.04, 0.13, 0.09, 0.06, 1.44, 0.29, 0.16, 0.65, 0.32, 0.22, 0.03, 0.45, 0.1, 0.01], "other_optical_frequencies_cm-1": [43, 44, 57, 57, 61, 64, 86, 128, 145, 153, 155, 157, 192, 219, 219, 253, 276, 298, 301, 336, 426, 430], "highest_polar_longitudinal_frequency_cm-1": 426}, "structure": {"cell": {"a": 6.201, "b": 9.509, "c": 3.115}, "sites": [["Ag", "4g", 0.0485, 0.343, 0], ["Zn", "2b", 0, 0, 0.5], ["F", "4g", 0.1947, 0.0622, 0], ["F", "4h", 0.15, 0.8157, 0.5]], "relaxed_in": "r²SCAN", "starting_structure": "a calculated one from the Open Quantum Materials Database"}, "ground_state": {"method": "r²SCAN", "program": "dft", "energy_above_hull_meV_per_atom": 0, "magnetic_order": "none"}, "notes_on_the_results": {"notes": ["The least direct gap is only 1.37 eV in r²SCAN, whose gaps are usually too narrow, so the electronic permittivity and the figures that grow with it may be too large. In our tests r²SCAN's ε∞ was 7% above measurement in GaAs, but 29% in Cu₂O, whose band edge has d states.", "Of the 6.58 that the ions add to the mean permittivity, 1.44 comes from the vibration at 187 cm⁻¹ (kinetic energy 82% F and 14% Zn), 1.31 from that at 50 cm⁻¹ (44% Ag, 28% F and 28% Zn) and 1.04 from that at 108 cm⁻¹ (40% Ag, 30% Zn and 30% F). The polar vibrations' mean frequency, weighted by what each adds and taken over inverse squares, is 94 cm⁻¹.", "The lowest optical vibration's kinetic energy is 95% Ag, and the highest one's 100% F.", "The structure's symmetry forbids piezoelectricity."]}, "run_times": {"this_property": ["r²SCAN DFPT Γ-point phonons, permittivity and Born charges with their ground state (14 atoms, 120 k-points, further k-points of its own for the field's response): 59 s on 16 vCPUs (AMD EPYC)."]}}